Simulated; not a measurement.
{"formula": "Cs3AgCd2Br8", "space_group": "P-3m1", "property": "relaxed structure and formation energy", "method": {"name": "r²SCAN+rVV10", "program": "dft"}, "notes": ["A learned potential took the relaxation's first steps, and DFT finished it. No distortion of lower symmetry was looked for, except any that an order of spins or orbitals brings, so the crystal may be unstable against one.", "The hull is built from a list of measured and predicted phases of these elements, in the same method. Most of those were relaxed by a learned potential and then loosely by DFT, which in a few left the potential's cell as it was.", "In our tests the cohesive energies of 22 transition metals missed by 0.4 eV per atom on average, and a compound carries its elements' errors in proportion.", "A label such as Cs1 counts that element's sites, in the structure's order.", "The formation energy is relative to bcc Cs, fcc Ag, hcp Cd and solid Br₂.", "Our list of phases has no other structure of this formula, so none was compared.", "r²SCAN+rVV10 puts Cu's and Ag's filled d levels too high, so such a compound's gap is typically 1 to 2 eV too narrow, and can close."], "values": {"formation_energy_eV_per_atom": -1.375, "energy_above_hull_meV_per_atom": 53, "cohesive_energy_eV_per_atom": 2.8, "band_gap_eV": 2.54, "gap_is_direct": false, "least_direct_gap_eV": 2.55, "density_g_per_cm3": 4.38, "volume_Å3_per_atom": 37.12, "magnetic_order": "none", "dimensions_of_bonding": 3, "is_polar": false, "nearest_neighbours_Å": {"Cd–Br": 2.52, "Ag–Br": 2.82, "Cs–Br": 3.43}, "neighbours": {"Cs1": "12 Br (6 at 3.85 and 6 at 4.48 Å) [distorted CsBr₁₂ icosahedron]", "Cs2": "10 Br (1 at 3.43, 3 at 3.74 and 6 at 3.93 Å)", "Ag": "6 Br at 2.82 Å [AgBr₆ octahedron, angles 82 to 98°]", "Cd": "4 Br (1 at 2.52 and 3 at 2.62 Å) [CdBr₄ tetrahedron, angles 100 to 118°]", "Br1": "1 Cd at 2.52 Å and 4 Cs (1 at 3.43 and 3 at 4.48 Å)", "Br2": "1 Cd at 2.62 Å, 1 Ag at 2.82 Å (Cd–Br–Ag 167°) and 4 Cs (1 at 3.74, 1 at 3.85 and 2 at 3.93 Å)"}, "lowest_mixture_of_other_formulas": [{"formula": "CsCdBr3", "space_group": "P6_3/mmc", "share_of_atoms": 0.714, "formation_energy_eV_per_atom": -1.498, "structure_is_from": "the Materials Project"}, {"formula": "CsAgBr2", "space_group": "Cmcm", "share_of_atoms": 0.286, "formation_energy_eV_per_atom": -1.254, "structure_is_from": "the Materials Project"}], "energy_above_that_mixture_meV_per_atom": 53}, "structure": {"cell": {"a": 7.708, "c": 10.101}, "sites": [["Cs", "1a", 0, 0, 0], ["Cs", "2d", "1/3", "2/3", 0.3918], ["Ag", "1b", 0, 0, 0.5], ["Cd", "2d", "1/3", "2/3", 0.8023], ["Br", "2d", "1/3", "2/3", 0.0522], ["Br", "6i", 0.1596, 0.8404, 0.6827]], "relaxed_in": "r²SCAN+rVV10", "before_relaxation": {"source": "a calculated one from the Alexandria database", "space_group": "P-3m1", "cell": {"a": 7.986, "c": 10.296}, "sites": [["Cs", "1a", 0, 0, 0], ["Cs", "2d", "1/3", "2/3", 0.3814], ["Ag", "1b", 0, 0, 0.5], ["Cd", "2d", "1/3", "2/3", 0.7914], ["Br", "2d", "1/3", "2/3", 0.0398], ["Br", "6i", 0.1603, 0.8397, 0.679]]}}, "notes_on_the_results": {"notes": ["Through its 6 Br, Ag shares corners with 6 Cd. Through its 4 Br, Cd shares corners with 3 Ag. That count leaves out Cs.", "No moments survive from a start with parallel spins.", "The band gap is indirect, from A to Γ. The least direct gap lies at Γ."], "on_the_method": {"known_error": "On compounds with a large volume per atom in our tests, it missed measured formation enthalpies by 0.06 eV per atom and volumes by 1.7% on average. Its competing phases and elements may have used any of our builds. Put on one zero, their energies agreed within 0.13 meV per atom in nine of ten, but about one magnetic run in fifty ended in another state."}}, "run_times": {"relaxation_and_ground_state": ["The learned potential PET-MAD, first guess at the structure, which DFT may not use (14 atoms): 13 s on 4 vCPUs (AMD EPYC).", "r²SCAN+rVV10 single point (14 atoms, 18 k-points, spin-polarised): 15 s on 4 vCPUs (AMD EPYC).", "r²SCAN+rVV10 relaxation (14 atoms, 18 k-points, 6 steps): 28 s on 4 vCPUs (Intel Xeon).", "r²SCAN+rVV10 relaxation (14 atoms, 100 k-points, 2 steps): 11 s on 16 vCPUs (Intel Xeon).", "r²SCAN+rVV10 single point with band energies (14 atoms, 18 k-points, bands at 29 k-points): 8 s on 16 vCPUs (AMD EPYC).", "r²SCAN+rVV10 single point with band energies (14 atoms, 18 k-points, bands at 18 k-points): 24 s on 4 vCPUs (Intel Xeon).", "Together these used 10 vCPU-minutes."]}}